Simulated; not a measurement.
{"formula": "ScSeS", "space_group": "C2/m", "property": "phonon spectrum", "method": {"name": "harmonic phonons by finite displacements in r²SCAN", "program": "The DFT code for the forces and phonopy 4.13 for the interpolation, with our own scripts for the force constants and sums", "known_error": "In our tests of r²SCAN on insulators without moments, the highest optical frequency at Γ, without any longitudinal shift, was typically 1.3% from the measured one (91 crystals) and the entropy at 298 K 1.2% (62), with nine in ten within about 6 and 4%, but one soft polar mode was 30% too low."}, "notes": ["The force constants are from frozen waves at 6 distinct wavevectors, on a superlattice that is at least 7 Å across.", "The LO–TO splitting is from Born charges and ε∞ found by perturbation theory with r²SCAN.", "The optical frequencies at Γ are without the shift of the longitudinal modes.", "On a superlattice under 10 Å across the displacements may be off by 5% or more, since it has few of the long waves on which they rest.", "The sums over the modes are given whether or not the crystal survives to each temperature, and leave out anharmonicity and thermal expansion.", "An instability between the calculated wavevectors could be missed, as could a weak one to a uniform strain.", "The Debye temperature is that of a Debye spectrum with the same mean frequency, and can lie far from the usual one, which rests on the sound waves.", "The dispersion's lines are in the reciprocal axes of the conventional cell, and run from Γ up to the wave that doubles the primitive cell. A point with * is interpolated, which is least sure for the lowest branches, and can make a real mode imaginary. At ζ = 0 the longitudinal modes have their shift for that direction. On a superlattice under 10 Å across, a low mode with * can be off by half or more, as one was in our test of HfVGe.", "Wavevectors q are in the reciprocal axes of the conventional cell."], "caution": "The crystal's structure or ground state is in some doubt; see the notes after the results.", "structure": {"cell": {"a": 13.991, "b": 3.818, "c": 5.153, "beta": 98.12}, "sites": [["Sc", "4i", 0.1779, 0, 0.222], ["Se", "4i", 0.4622, 0, 0.7792], ["S", "4i", 0.1944, 0, 0.729]], "relaxed_in": "r²SCAN", "starting_structure": "a calculated one from the Alexandria database"}, "values": {"has_imaginary_modes": false, "highest_frequency_cm-1": 364, "optical_frequencies_at_gamma_cm-1": [72, 74, 85, 139, 151, 183, 194, 214, 221, 222, 250, 268, 275, 287, 312], "highest_longitudinal_frequency_at_gamma_cm-1": 361, "frequencies_at_zone_boundary_cm-1": {"q = (1, 0, 0)": [33, 42, 50, 72, 78, 98, 139, 151, 175, 179, 211, 222, 226, 249, 276, 284, 311, 332], "q = (1/2, 1/2, 0)": [37, 94, 102, 116, 120, 122, 122, 179, 182, 198, 210, 249, 250, 268, 272, 274, 277, 294], "q = (0, 0, 1/2)": [56, 61, 69, 71, 98, 163, 163, 187, 190, 200, 207, 219, 225, 267, 284, 312, 335, 340], "q = (1, 0, 1/2)": [63, 67, 69, 78, 98, 156, 168, 171, 190, 206, 211, 220, 224, 267, 295, 306, 334, 338], "q = (1/2, 1/2, 1/2)": [92, 104, 107, 110, 111, 172, 182, 187, 200, 214, 217, 230, 230, 266, 295, 308, 314, 316]}, "dispersion_cm-1": {"(ζ, 0, 0)": {"ζ = 0": [0, 0, 0, 72, 74, 85, 139, 151, 183, 198, 214, 221, 222, 251, 268, 287, 312, 330], "ζ = 1/4*": [10, 15, 26, 69, 74, 89, 139, 151, 182, 195, 214, 221, 223, 250, 270, 286, 311, 330], "ζ = 1/2*": [20, 28, 47, 66, 74, 95, 139, 150, 179, 189, 213, 222, 224, 250, 272, 285, 311, 331], "ζ = 3/4*": [29, 38, 52, 72, 73, 98, 139, 151, 177, 182, 212, 222, 225, 249, 275, 285, 311, 332], "ζ = 1": [33, 42, 50, 72, 78, 98, 139, 151, 175, 179, 211, 222, 226, 249, 276, 284, 311, 332]}, "(0, ζ, 0)": {"ζ = 0": [0, 0, 0, 72, 74, 85, 142, 151, 183, 194, 214, 221, 250, 268, 275, 287, 312, 322], "ζ = 1/4*": [40, 59, 85, 92, 108, 118, 143, 158, 172, 203, 204, 244, 255, 257, 261, 274, 300, 317], "ζ = 1/2*": [37, 95, 101, 115, 121, 123, 123, 178, 181, 201, 207, 249, 250, 268, 272, 275, 276, 295], "ζ = 3/4*": [44, 70, 86, 93, 108, 115, 144, 163, 166, 206, 224, 244, 255, 256, 272, 277, 278, 300], "ζ = 1": [33, 42, 50, 72, 78, 98, 139, 151, 175, 179, 211, 222, 226, 249, 276, 284, 311, 332]}, "(0, 0, ζ)": {"ζ = 0": [0, 0, 0, 74, 76, 85, 139, 151, 183, 195, 214, 221, 222, 268, 275, 287, 312, 361], "ζ = 1/8*": [20, 20, 50, 73, 84, 93, 141, 160, 182, 197, 212, 220, 223, 268, 274, 288, 314, 361], "ζ = 1/4*": [38, 38, 72, 76, 81, 136, 146, 176, 178, 200, 210, 220, 224, 271, 273, 294, 319, 360], "ζ = 3/8*": [50, 53, 70, 76, 92, 153, 172, 175, 187, 195, 212, 219, 225, 268, 281, 308, 322, 353], "ζ = 1/2": [56, 61, 69, 71, 98, 163, 163, 187, 190, 200, 207, 219, 225, 267, 284, 312, 335, 340]}}, "density_of_states": {"bin_width_cm-1": 20, "percent_of_modes": [0, 1, 4, 6, 10, 8, 2, 6, 7, 9, 8, 7, 5, 11, 5, 5, 4, 1, 0]}, "mean_frequency_cm-1": 190, "mean_frequency_by_element_cm-1": {"Sc": 200, "Se": 138, "S": 233}, "debye_temperature_of_the_mean_frequency_K": 365, "widest_gap_cm-1": 0, "zero_point_energy_meV_per_atom": 35.4, "vibrational_free_energy_meV_per_atom": {"50 K": 35, "100 K": 32, "200 K": 15, "298 K": -13, "600 K": -139, "1000 K": -365}, "vibrational_entropy_J_per_K_mol_atoms": {"50 K": 3.0, "100 K": 9.9, "200 K": 22.3, "298 K": 31.1, "600 K": 47.8, "1000 K": 60.4}, "isochoric_heat_capacity_J_per_K_mol_atoms": {"50 K": 6.0, "100 K": 14.1, "200 K": 21.0, "298 K": 23.0, "600 K": 24.4, "1000 K": 24.8}, "isochoric_specific_heat_at_298_K_J_per_g_K": 0.442, "mean_on_site_force_constant_N_per_m": {"Sc": 121, "Se": 114, "S": 111}, "rms_displacement_along_one_axis_at_298_K_Å": {"Sc": 0.096, "Se": 0.108, "S": 0.091}, "rms_displacement_along_one_axis_at_0_K_Å": {"Sc": 0.048, "Se": 0.046, "S": 0.051}, "rms_displacement_by_axis_at_298_K_Å": {"Sc": {"a": 0.108, "b": 0.089, "c": 0.089}, "Se": {"a": 0.104, "b": 0.102, "c": 0.119}, "S": {"a": 0.101, "b": 0.092, "c": 0.078}}}, "ground_state": {"method": "r²SCAN", "program": "dft", "energy_above_hull_meV_per_atom": 63, "magnetic_order": "none"}, "notes_on_the_results": {"notes": ["The zone's boundary is listed only where a wave doubles the cell. The softest mode there has 48% of its kinetic energy on Sc, 30% on S and 22% on Se.", "The spectrum has no gap wider than 6 cm⁻¹.", "The remaining notes are on the crystal's structure and ground state.", "In r²SCAN, a gap as narrow as this crystal's is often half the real one, or less."]}, "run_times": {"this_property": ["r²SCAN single point, 49 runs: from 10 s (6 atoms, 512 k-points) to 31 s (12 atoms, 256 k-points) on 16 vCPUs, summing to 17 min.", "r²SCAN DFPT permittivity and Born charges with their ground state (6 atoms, 196 k-points, further k-points of its own for the field's response): 47 s on 16 vCPUs (AMD EPYC).", "phonopy, phonon spectrum and thermal properties from given force constants (6 atoms): 2 s on 4 vCPUs (Intel Xeon).", "phonopy, phonon density of states from given force constants (6 atoms): 2 s on 4 vCPUs (Intel Xeon).", "phonopy, phonon dispersion from given force constants (6 atoms): 1 s on 4 vCPUs (Intel Xeon).", "Together these used 4.8 vCPU-hours."]}}